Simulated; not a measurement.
{"formula": "Ce2RhIr", "space_group": "P2_1/m", "property": "orbital make-up of the electronic states", "method": {"name": "r²SCAN, with Löwdin's projections of the states", "program": "our DFT code", "known_error": "In our tests on 61 crystals, our DFT code and VASP agreed within 0.05 eV on a centre and 1 point on a share nine times in ten, but another choice of orbitals often changes a share by 10 to 60% of itself, and typically moves a centre by 0.1 eV, or by 0.3 for an early metal's d and 0.7 for a metal's p."}, "notes": ["Our DFT code projects the states on free atoms' orbitals, made orthogonal by Löwdin's method, and our own script averages over energy, so counts and shares are approximate.", "A shell's centre is the mean energy of the middle 80% of its filled states, over all its element's atoms, and its marks are the means around their 10% and 90% points. Its count includes its share of the bonds, so a formally empty shell has one too.", "Energies are from the Fermi level, and states are counted down to −12 eV, or −17 for Ce 5d. A shell may have gaps between its marks, so its centre is a mean and needn't be a level. Weight in a distant band can pull a mark far out, and the centre too.", "Densities of states are of both spins, and are converged to about 5%, except beside narrow peaks and in dips. Those at the Fermi level are averaged over about 0.1 eV, so beside a steep edge they take in its tail.", "The rest of the states lies in shells that aren't named, such as most elements' outer s, or in no orbital, as between the atoms. Most metals' empty p shells aren't projected on, so their neighbours' counts and shares take in part of that weight.", "The d shell of Ce is wide enough to take in part of the neighbours' states, so its weight in the filled states and at the Fermi level can be too high.", "These states are calculated without spin–orbit coupling, which would split Ce 4f and Ir 5d.", "The remaining notes are on the crystal's structure and ground state.", "r²SCAN leaves the 4f electron of trivalent Ce at the Fermi level, which can make an insulator a metal. A partly filled 4f shell has several states in r²SCAN, and a calculation can end in one that is up to 0.1 eV per atom above the lowest."], "values": {"filled_shells": {"Ce 5d": {"electrons_per_atom": 2.4, "centre_eV": -2.6, "lower_mark_eV": -4.3, "upper_mark_eV": -0.5}, "Ce 4f": {"electrons_per_atom": 1.0, "centre_eV": -1.29, "lower_mark_eV": -3.2, "upper_mark_eV": -0.1}, "Rh 4d": {"electrons_per_atom": 8.2, "centre_eV": -2.75, "lower_mark_eV": -4.0, "upper_mark_eV": -1.7}, "Ir 5d": {"electrons_per_atom": 7.9, "centre_eV": -2.93, "lower_mark_eV": -4.0, "upper_mark_eV": -1.7}}, "states_at_the_fermi_level_per_eV_per_atom": 1.22, "mean_states_per_eV_per_atom_in_ranges_from_the_fermi_level": {"−1.5 to 0 eV": 0.65, "−0.3 to 0 eV": 0.93, "0 to 0.3 eV": 2.5, "0 to 1.5 eV": 4.83}, "shares_at_the_fermi_level_percent": {"Ce 4f": 64, "Ce 5d": 22, "Rh 4d": 2, "Ir 5d": 2, "the rest": 10}, "states_at_the_fermi_level_per_eV_per_atom_of_its_element": {"Ce 5d": 0.55, "Ce 4f": 1.55, "Rh 4d": 0.1, "Ir 5d": 0.097}}, "structure": {"cell": {"a": 6.014, "b": 3.99, "c": 7.637, "beta": 108.68}, "sites": [["Ce", "2e", 0.2252, 0.25, 0.4319], ["Ce", "2e", 0.2288, 0.25, 0.9323], ["Rh", "2e", 0.6959, 0.25, 0.7987], ["Ir", "2e", 0.6913, 0.25, 0.2975]], "relaxed_in": "r²SCAN", "starting_structure": "a calculated one from the Alexandria database"}, "ground_state": {"method": "r²SCAN", "program": "our DFT code", "energy_above_hull_meV_per_atom": 0, "magnetic_order": "none"}, "notes_on_the_results": {"notes": ["Within 1.5 eV of the Fermi level the density of states, per eV and atom and averaged over about 0.1 eV, is highest (12.53) at +0.55 eV. It stays above half of that from +0.33 to +0.78 eV. Within 1.5 eV of the Fermi level it is lowest (0.38) at −0.60 eV."]}, "run_times": {"this_property": ["Our DFT code, r²SCAN single point with density of states (8 atoms, 270 k-points, 1,836-point k-mesh for the density of states): 83 s on 16 vCPUs (Intel Xeon)."]}}